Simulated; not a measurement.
{"series": "Mo(acac)* + O* → Mo* + CH3C(O)2CHC(CH3)O* (acac is acetylacetonate, C5H7O2), on the clean faces of conductors", "what_changes": "the face", "about": "These values are gathered from the members' own records, and the series may have further members that aren't given here. A pair of members is compared in the methods that have both. The methods disagree on it if two put it in opposite orders, each by more than any stated margin, and it's otherwise too close to tell if one is within that margin. Signs are counted likewise. A percentage is null where the mean size is within the margin. Agreement between methods doesn't show that they're right.", "quantities": [{"quantity": "the reaction's energy, in eV", "methods_and_checks": ["Plane-wave PAW DFT. rev-vdW-DF2 made the structures and vibrations, from starts that learned potentials proposed, and r²SCAN+rVV10, optB88-vdW and RPBE are single points on those structures. optB88-vdW is close kin to rev-vdW-DF2, so their agreement shows little, and RPBE has no dispersion, so it binds large fragments too weakly. A star marks what is adsorbed. Each fragment is alone in its cell on a clean face, where a film that grows is crowded and rough. Energies are electronic, with no zero-point energy unless they say so. Against 9 binding energies of H, O and small molecules on Ru, Rh and Ir, derived from measurements, the mean absolute error was 0.33 eV (29% of the mean size) in rev-vdW-DF2, 0.49 (43%) in r²SCAN+rVV10, 0.33 (29%) in optB88-vdW and 0.29 (25%) in RPBE. In rev-vdW-DF2, all of them were too strong. RPBE's error is mostly that of NH₃ and two alkanes, which it binds too weakly or not at all. In rev-vdW-DF2, 7 differences between them of over 0.2 eV (0.61 on average) were 25% off, and 100% had the right sign. So rev-vdW-DF2 missed our pass mark (0.2 eV and 25%, with differences under 50% off and 85% right in sign). Trends between faces are barely tested. No measured case had a halogen, a precursor or a large ligand, or was on Mo or a compound. In all 26 whole reactions that were checked against tabulated enthalpies (of metal halides, carbonyls and RuO₄), all four methods put the way from the gaseous precursor to the film too far uphill, by a mean 1.6 to 1.9 eV a molecule (47% to 57% of the mean size). Their spread doesn't show this error, and how it's shared among the steps is unknown."], "members": [{"member": "Mo(110)", "rev-vdW-DF2": 1.17, "r²SCAN+rVV10": 1.12, "optB88-vdW": 1.17, "RPBE": 1.37}, {"member": "Mo(111)", "rev-vdW-DF2": 0.67, "r²SCAN+rVV10": 0.67, "optB88-vdW": 0.59, "RPBE": 0.49}, {"member": "Mo(321)", "rev-vdW-DF2": 1.27, "r²SCAN+rVV10": 1.42, "optB88-vdW": 1.14, "RPBE": 0.83}], "agreement": {"margin": 0.05, "all methods but RPBE": {"on_each_member's_sign": {"agree": 3, "disagree": 0}, "on_each_pair's_order": {"agree": 2, "disagree": 0, "too_close_to_tell": 1}}, "all methods": {"on_each_member's_sign": {"agree": 3, "disagree": 0}, "on_each_pair's_order": {"agree": 2, "disagree": 1}}, "r²SCAN+rVV10 against rev-vdW-DF2": {"on_each_member's_sign": {"agree": 3, "disagree": 0}, "on_each_pair's_order": {"agree": 3, "disagree": 0}, "mean_difference": 0.0333, "mean_absolute_difference_as_percent_of_the_mean_size": 6.4, "mean_absolute_difference_in_changes_between_members_as_percent_of_their_mean_size": 33.3}, "optB88-vdW against rev-vdW-DF2": {"on_each_member's_sign": {"agree": 3, "disagree": 0}, "on_each_pair's_order": {"agree": 2, "disagree": 0, "too_close_to_tell": 1}, "mean_difference": -0.07, "mean_absolute_difference_as_percent_of_the_mean_size": 6.8, "mean_absolute_difference_in_changes_between_members_as_percent_of_their_mean_size": 21.7}, "RPBE against rev-vdW-DF2": {"on_each_member's_sign": {"agree": 3, "disagree": 0}, "on_each_pair's_order": {"agree": 2, "disagree": 1}, "mean_difference": -0.14, "mean_absolute_difference_as_percent_of_the_mean_size": 26.4, "mean_absolute_difference_in_changes_between_members_as_percent_of_their_mean_size": 106.7}}}, {"quantity": "the barrier, as the rise from the reactants to the highest of them, the top and the products, in eV", "methods_and_checks": ["Plane-wave PAW DFT. rev-vdW-DF2 made the structures and vibrations, from starts that learned potentials proposed, and r²SCAN+rVV10, optB88-vdW and RPBE are single points on those structures. optB88-vdW is close kin to rev-vdW-DF2, so their agreement shows little, and RPBE has no dispersion, so it binds large fragments too weakly. A star marks what is adsorbed. Each fragment is alone in its cell on a clean face, where a film that grows is crowded and rough. Energies are electronic, with no zero-point energy unless they say so. Against 15 barriers of small molecules on Ru, Rh, Ir and NiAl, derived from measurements (three are those of functionals that match molecular beams, one of them RPBE), the mean absolute error was 0.41 eV (46% of the mean size) in rev-vdW-DF2, 0.50 (55%) in r²SCAN+rVV10, 0.35 (39%) in optB88-vdW and 0.16 (18%) in RPBE. On average rev-vdW-DF2 put the 7 from the gas 0.56 eV (77%) too low, the 5 splittings on the surface 0.29 eV (31%) too low and the 3 recombinations 0.28 eV (22%) too high. In rev-vdW-DF2, 29 differences between them of over 0.2 eV (0.87 on average) were 58% off, and 86% had the right sign. So rev-vdW-DF2 missed our pass mark (0.2 eV and 25%, with differences under 50% off and 85% right in sign). RPBE met it. Trends between faces are barely tested. No measured case had a halogen, a precursor or a large ligand, or was on Mo or a silicide. In all 26 whole reactions that were checked against tabulated enthalpies (of metal halides, carbonyls and RuO₄), all four methods put the way from the gaseous precursor to the film too far uphill, by a mean 1.6 to 1.9 eV a molecule (47% to 57% of the mean size). Their spread doesn't show this error, and how it's shared among the steps is unknown."], "members": [{"member": "Mo(110)", "note": "On the lowest proposed path DFT couldn't converge this step's saddle, so the barrier is only an estimate, which may be too high or too low.", "rev-vdW-DF2": 1.32, "r²SCAN+rVV10": 1.35, "optB88-vdW": 1.28, "RPBE": 1.46}, {"member": "Mo(111)", "rev-vdW-DF2": 1.72, "r²SCAN+rVV10": 1.76, "optB88-vdW": 1.6, "RPBE": 1.48}, {"member": "Mo(321)", "r²SCAN+rVV10": 2.99, "optB88-vdW": 2.68, "RPBE": 2.64}]}]}